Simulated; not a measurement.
{"formula": "RbBeSbTe3", "space_group": "P2_1/m", "property": "Bader charges", "method": {"name": "r²SCAN+rVV10, with Bader's analysis of the density", "program": "our DFT code", "known_error": "In our tests on over 100 crystals, our DFT code's and VASP's mean charges of an element differed by 0.01 e in the median, and by about 0.3 e at most, in perchlorates, where our DFT code's match a calculation with all the electrons."}, "notes": ["Sites are numbered by element in the order of the structure's list, and are given only where an element's atoms differ by 0.05 e or more.", "A Bader charge is not an oxidation state: in a salt it's usually smaller, and in an alloy it also counts how the atoms share the space.", "Our own script averages the atoms' charges, and gives any maximum of the density on a bond between two like atoms of a non-metal or metalloid to those atoms.", "The values leave out spin–orbit coupling.", "The remaining notes are on the crystal's structure and ground state.", "The gap in r²SCAN+rVV10 is typically 20 to 30% too narrow, by our tests.", "With spin–orbit coupling a gap in r²SCAN+rVV10 is usually too narrow, so it needn't be nearer the real one than the gap without."], "structure": {"cell": {"a": 10.047, "b": 4.257, "c": 10.179, "beta": 108.76}, "sites": [["Rb", "2e", 0.2412, 0.25, 0.1967], ["Be", "2e", 0.6035, 0.25, 0.0763], ["Sb", "2e", 0.1292, 0.25, 0.6656], ["Te", "2e", 0.4684, 0.25, 0.8231], ["Te", "2e", 0.8285, 0.25, 0.5383], ["Te", "2e", 0.8585, 0.25, 0.119]], "relaxed_in": "r²SCAN+rVV10", "starting_structure": "a calculated one from the Alexandria database"}, "values": {"mean_charges_e": {"Rb": 0.79, "Be": 1.53, "Sb": 0.72, "Te": -1.01}, "charges_of_unlike_sites_e": {"Te1": -1.45, "Te2": -0.62, "Te3": -0.98}, "mean_basin_volumes_Å3": {"Rb": 29.2, "Be": 3.4, "Sb": 24.6, "Te": 46.8}}, "ground_state": {"method": "r²SCAN+rVV10", "program": "our DFT code", "energy_above_hull_meV_per_atom": 35, "magnetic_order": "none"}, "notes_on_the_results": {"notes": ["The basins leave out 4% of the cell, where the density is under 0.001 electrons per bohr³."]}, "run_times": {"this_property": ["Our DFT code, r²SCAN+rVV10 single point with Bader charges (12 atoms, 100 k-points): 20 s on 16 vCPUs (Intel Xeon)."]}}